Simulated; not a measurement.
{"formula": "RbNaHfS3", "space_group": "C2/c", "property": "Bader charges", "method": {"name": "r²SCAN+rVV10, with Bader's analysis of the density", "program": "our DFT code", "known_error": "In our tests on over 100 crystals, our DFT code's and VASP's mean charges of an element differed by 0.01 e in the median, and by about 0.3 e at most, in perchlorates, where our DFT code's match a calculation with all the electrons."}, "notes": ["A Bader charge is not an oxidation state: in a salt it's usually smaller, and in an alloy it also counts how the atoms share the space.", "Our own script averages the atoms' charges, and gives any maximum of the density on a bond between two like atoms of a non-metal or metalloid to those atoms.", "The values leave out spin–orbit coupling.", "The remaining notes are on the crystal's structure and ground state.", "The gap in r²SCAN+rVV10 is typically 20 to 30% too narrow, by our tests."], "values": {"mean_charges_e": {"Rb": 0.83, "Na": 0.86, "Hf": 2.18, "S": -1.29}, "mean_basin_volumes_Å3": {"Rb": 28.7, "Na": 9.5, "Hf": 13.7, "S": 35.8}}, "structure": {"cell": {"a": 7.015, "b": 13.647, "c": 6.776, "beta": 101.16}, "sites": [["Rb", "4e", 0, 0.2434, 0.25], ["Na", "4e", 0, 0.9232, 0.25], ["Hf", "4e", 0, 0.5536, 0.25], ["S", "4e", 0, 0.7253, 0.25], ["S", "8f", 0.2317, 0.461, 0.5016]], "relaxed_in": "r²SCAN+rVV10", "starting_structure": "a calculated one, made by putting other elements into a structure from the Materials Project or the Crystallography Open Database and relaxing it with the learned potential PET-OMat"}, "ground_state": {"method": "r²SCAN+rVV10", "program": "our DFT code", "energy_above_hull_meV_per_atom": 36, "magnetic_order": "none"}, "run_times": {"this_property": ["Our DFT code, r²SCAN+rVV10 single point with Bader charges (12 atoms, 135 k-points): 14 s on 16 vCPUs (Intel Xeon)."]}}